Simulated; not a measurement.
{"material": "amorphous SiO₂/largely crystalline HfO₂ with an oxide layer of 75% La and 25% Dy", "family": "dipole layers between amorphous silica and largely crystalline hafnia", "design": {"dopant": "La", "codopant": "Dy", "share": 25}, "added_cations_1e14_per_cm2": {"Dy": 1.81, "La": 5.44}, "method": "Learned potentials made this structure. NEP89 quenched the two films, and PET-MAD relaxed them, and then, with every mass set to 25 u, melted the middle of the stack at 5000 K, held it at 3200 K for 4.5 ps, cooled it to 1400 K in 9 ps and then to 100 K, and relaxed it. r²SCAN in our DFT code at 500 eV (PAW, Γ point, dipole correction) then relaxed it for up to 12 steps, towards 0.12 eV/Å. Atoms tagged 0 stayed where the potentials put them, and those tagged 2 moved as one body. The undoped stacks' and crystalline oxides' values were calculated beforehand in our DFT code, with the same PAW files. A threshold shift is the vacuum step of a blank, which is the same stack with a layer of HfO₂, less this stack's. The learned potential is poor for open 4f shells, so it melted Y in place of Dy, and only the DFT relaxation tells the two apart. There Dy is trivalent, with its 4f electrons held in the core, so their levels are left out of the gap.", "check_against_measurements": "This method missed its check: for six elements, differences between mean shifts were 0.32 V off, where 0.25 was allowed and predicting no change gives 0.44. That supports a large change's direction, and not its size. The other quantities are unchecked. Measured with Dy alone, in other stacks: about −0.25 V from a 1 nm cap, of which an unknown share reached the interface (Van Elshocht et al., Journal of Vacuum Science and Technology B 27, 209, 2009).", "limits": "There is no silicon channel, gate metal or fixed charge, and the layer was put at the interface by hand. The potentials have no explicit long-range electrostatics. PET-MAD's energies favour large dipoles more than r²SCAN's do, so it probably exaggerates differences between layers. The slab's free faces can set its gap. The melt's height is fixed by an assumed volume for each oxide, which the added thickness mostly repeats.", "note": "This is one small glass. Its step scatters from glass to glass by 0.6 to 1.2 V, depending on the layer, so only the mean of many is a prediction. A state's shares are as our DFT code divides it among the atoms, and another division would give other shares.", "caution": "Some of these results are doubtful; see the notes after them.", "zero_of_the_shifts": "The blank only adds HfO₂ to HfO₂, which should shift nothing, yet its vacuum step lies 0.26 ± 0.05 V from that of the stack with no layer, for an unknown cause. So the zero of these shifts is unsure by about that much, and those from the blank were mostly more negative than the measured ones.", "threshold_shift_of_all_cells_V": {"mean": -0.62, "standard_error": 0.06, "cells": 127, "mean_from_the_stack_with_no_layer": -0.359}, "r2SCAN": {"vacuum_step_hafnia_less_silica_eV": 0.348, "slab_gap_eV": 2.959, "highest_filled_state_shares": {"O": 0.95, "Si": 0.0, "Hf": 0.03, "La": 0.01, "Dy": 0.0}, "lowest_empty_state_shares": {"O": 0.56, "Si": 0.43, "Hf": 0.0, "La": 0.0, "Dy": 0.01}, "threshold_shift_V": -1.974, "largest_force_left_eV_per_angstrom": 0.091, "dopants": {"Dy": {"effective_coordination_number": 4.84, "oxygen_bond_angstrom": 2.235, "share_of_its_oxygens_on_Si": 0.56, "share_of_its_oxygens_on_Hf": 0.56}, "La": {"effective_coordination_number": 6.24, "oxygen_bond_angstrom": 2.484, "share_of_its_oxygens_on_Si": 0.36, "share_of_its_oxygens_on_Hf": 0.75}}, "Si_O_Si_bridges": 41, "oxygens_on_one_Si": 13, "O_O_bonds": 0}, "structure_from_the_learned_potentials": {"cell_angstrom": [10.5, 10.5, 30.0], "elements": "O Si O O O O O O O O O O O Si Si Si O O Si Si O O O O Si Si O Si Si O Si O Si O O O O Si O Si Si O O O Si O O O O O Si O O O O O O O Si O Si O Si O O Si Si Si Si O O O O Hf O O O Hf O O O Hf O O Hf O O Hf Hf O O Hf O O O O Hf O O O O Hf Hf O Hf O Hf Hf O Hf O O O Hf O O Hf O O Hf O O O Hf Hf O Hf O O O O Hf Hf O O Hf O O O O O Hf O O La O La O O La O La La O O O Dy O O La O O Dy O", "tags": "10011000111011110011001000001110011011000111110101101001111000011100110012112122211122112221111112212122222121121222112122112111221221122111222111111111111111111111", "positions_angstrom": [[0.412, 9.265, 15.681], [8.002, 7.991, 6.339], [7.133, 3.147, 7.71], [8.036, 6.466, 9.75], [1.288, 7.011, 10.938], [8.863, 3.274, 5.802], [6.727, 7.056, 5.952], [1.797, 2.548, 8.789], [1.174, 6.06, 13.257], [5.223, 5.046, 13.089], [5.635, 9.611, 13.835], [3.029, 1.208, 6.875], [9.725, 7.795, 12.458], [6.052, 9.969, 12.35], [1.08, 5.121, 14.55], [6.7, 4.518, 13.653], [7.755, 9.486, 5.677], [6.931, 1.698, 5.453], [4.759, 4.792, 11.56], [3.832, 8.332, 15.921], [6.109, 5.636, 8.085], [7.339, 0.576, 7.813], [9.551, 10.486, 12.274], [2.779, 5.827, 8.691], [5.842, 5.8, 6.498], [6.678, 1.872, 8.58], [9.803, 2.257, 8.258], [6.895, 0.259, 6.255], [4.653, 8.877, 9.743], [0.139, 5.915, 15.653], [0.824, 7.424, 12.477], [10.271, 7.116, 8.47], [10.006, 3.238, 6.939], [1.374, 0.792, 14.244], [4.971, 3.188, 11.289], [5.298, 10.439, 6.257], [5.814, 5.59, 10.653], [6.411, 2.448, 11.549], [10.113, 4.796, 7.385], [2.876, 5.554, 7.091], [8.895, 7.682, 9.128], [7.099, 2.128, 10.104], [7.284, 3.44, 12.507], [5.081, 9.756, 11.036], [9.006, 9.104, 11.759], [0.556, 3.626, 14.225], [8.03, 8.326, 7.924], [3.292, 5.35, 11.187], [1.516, 6.285, 6.506], [7.395, 8.991, 12.124], [1.502, 9.672, 14.57], [4.183, 9.732, 8.422], [5.888, 7.919, 9.358], [0.881, 2.665, 6.29], [4.234, 6.1, 6.367], [9.202, 8.87, 10.161], [4.647, 9.085, 17.138], [4.917, 7.356, 15.205], [2.659, 6.504, 10.206], [3.01, 3.944, 6.897], [10.464, 6.344, 7.046], [6.355, 4.455, 5.683], [4.367, 0.51, 7.46], [2.452, 4.852, 15.427], [0.081, 2.419, 10.964], [6.444, 6.41, 9.452], [2.219, 2.569, 7.209], [7.271, 3.165, 6.097], [0.356, 2.386, 9.469], [3.465, 7.892, 10.163], [9.401, 7.14, 6.04], [5.075, 1.674, 8.363], [3.067, 4.718, 18.028], [9.121, 9.917, 24.119], [3.774, 9.803, 20.811], [0.294, 1.838, 20.852], [5.621, 8.453, 22.726], [9.193, 5.822, 20.231], [2.121, 0.676, 22.539], [2.122, 3.202, 22.727], [7.372, 0.71, 24.495], [9.315, 0.399, 20.434], [3.804, 2.369, 16.814], [9.024, 1.786, 18.991], [7.37, 7.335, 23.015], [3.87, 5.961, 24.487], [0.583, 3.894, 17.184], [3.91, 3.072, 18.979], [2.122, 9.918, 24.12], [3.872, 8.769, 24.547], [9.119, 0.671, 22.536], [5.446, 0.487, 20.515], [0.625, 4.607, 19.958], [0.335, 1.214, 17.347], [3.059, 9.548, 15.146], [7.3, 4.435, 20.64], [7.29, 2.978, 19.211], [3.872, 0.711, 24.49], [2.122, 8.451, 22.728], [3.841, 4.551, 20.484], [5.622, 5.927, 22.534], [2.138, 5.864, 20.475], [3.871, 2.086, 23.02], [9.121, 3.196, 22.731], [5.622, 4.67, 24.116], [7.368, 3.521, 24.546], [3.87, 7.337, 23.017], [0.2, 2.922, 18.907], [7.37, 8.769, 24.542], [3.98, 8.467, 19.214], [3.888, 1.867, 20.854], [0.373, 3.518, 24.546], [1.521, 8.706, 13.204], [5.622, 9.92, 24.119], [9.123, 8.448, 22.728], [0.369, 5.959, 24.496], [8.852, 0.858, 16.853], [3.896, 7.122, 20.882], [9.125, 5.92, 22.535], [2.148, 0.51, 20.362], [2.116, 5.925, 22.537], [3.872, 3.52, 24.545], [2.105, 2.156, 19.046], [1.62, 5.749, 17.213], [0.371, 7.331, 23.021], [2.084, 7.086, 18.879], [5.626, 5.646, 20.338], [0.49, 9.835, 20.372], [0.372, 8.768, 24.547], [7.371, 5.962, 24.487], [7.316, 1.508, 20.824], [2.121, 4.669, 24.119], [7.37, 2.083, 23.021], [0.352, 6.91, 20.984], [5.714, 4.216, 18.618], [0.372, 2.083, 23.02], [5.621, 3.203, 22.725], [7.445, 6.999, 20.647], [9.514, 6.915, 18.578], [5.856, 9.385, 19.464], [5.624, 0.677, 22.538], [9.122, 4.668, 24.119], [0.369, 0.708, 24.491], [9.151, 1.816, 15.155], [8.659, 4.544, 16.179], [6.361, 1.062, 12.336], [4.953, 5.311, 16.485], [7.385, 2.221, 17.161], [6.396, 3.856, 15.099], [0.539, 8.888, 18.053], [8.892, 9.829, 18.734], [7.363, 8.036, 18.256], [7.152, 7.916, 14.626], [5.479, 1.647, 18.85], [2.543, 9.867, 18.671], [2.692, 7.32, 16.478], [10.14, 1.788, 13.25], [7.767, 5.682, 13.888], [7.226, 6.377, 16.52], [5.473, 0.841, 16.446], [7.552, 9.845, 16.315], [5.255, 6.82, 18.695], [1.705, 2.348, 16.008], [8.858, 4.256, 18.662]]}, "structure_after_r2SCAN": {"cell_angstrom": [10.5, 10.5, 30.0], "elements": "O Si O O O O O O O O O O O Si Si Si O O Si Si O O O O Si Si O Si Si O Si O Si O O O O Si O Si Si O O O Si O O O O O Si O O O O O O O Si O Si O Si O O Si Si Si Si O O O O Hf O O O Hf O O O Hf O O Hf O O Hf Hf O O Hf O O O O Hf O O O O Hf Hf O Hf O Hf Hf O Hf O O O Hf O O Hf O O Hf O O O Hf Hf O Hf O O O O Hf Hf O O Hf O O O O O Hf O O La O La O O La O La La O O O Dy O O La O O Dy O", "tags": "10011000111011110011001000001110011011000111110101101001111000011100110012112122211122112221111112212122222121121222112122112111221221122111222111111111111111111111", "positions_angstrom": [[0.154, 8.925, 15.524], [8.002, 7.991, 6.339], [7.133, 3.147, 7.71], [8.027, 6.461, 9.724], [1.204, 6.794, 10.886], [8.863, 3.274, 5.802], [6.727, 7.056, 5.952], [1.797, 2.548, 8.789], [1.032, 5.78, 13.179], [5.273, 4.875, 13.061], [5.483, 9.511, 13.823], [3.029, 1.208, 6.875], [9.555, 7.483, 12.339], [5.949, 9.829, 12.344], [0.961, 4.799, 14.451], [6.729, 4.277, 13.621], [7.755, 9.486, 5.677], [6.931, 1.698, 5.453], [4.785, 4.683, 11.534], [3.624, 7.891, 15.814], [6.109, 5.636, 8.085], [7.339, 0.576, 7.813], [9.37, 10.184, 12.434], [2.779, 5.827, 8.691], [5.842, 5.8, 6.498], [6.678, 1.872, 8.58], [9.803, 2.257, 8.258], [6.895, 0.259, 6.255], [4.57, 8.829, 9.74], [0.034, 5.551, 15.585], [0.662, 7.142, 12.413], [10.271, 7.116, 8.47], [10.006, 3.238, 6.939], [1.233, 0.469, 14.167], [4.966, 3.075, 11.232], [5.298, 10.439, 6.257], [5.853, 5.49, 10.643], [6.386, 2.302, 11.521], [10.113, 4.796, 7.385], [2.876, 5.554, 7.091], [8.895, 7.682, 9.128], [7.122, 2.041, 10.093], [7.307, 3.249, 12.449], [4.957, 9.692, 11.042], [8.854, 8.864, 11.788], [0.426, 3.326, 14.098], [8.03, 8.326, 7.924], [3.341, 5.304, 11.173], [1.516, 6.285, 6.506], [7.22, 8.764, 12.07], [1.304, 9.353, 14.486], [4.183, 9.732, 8.422], [5.811, 7.864, 9.382], [0.881, 2.665, 6.29], [4.234, 6.1, 6.367], [9.146, 8.852, 10.18], [4.532, 8.573, 17.001], [4.646, 6.961, 14.966], [2.636, 6.436, 10.217], [3.01, 3.944, 6.897], [10.464, 6.344, 7.046], [6.355, 4.455, 5.683], [4.367, 0.51, 7.46], [2.328, 4.472, 15.308], [0.082, 2.143, 10.947], [6.432, 6.38, 9.47], [2.219, 2.569, 7.209], [7.271, 3.165, 6.097], [0.365, 2.286, 9.466], [3.345, 7.879, 10.139], [9.401, 7.14, 6.04], [5.075, 1.674, 8.363], [2.885, 4.148, 17.896], [8.919, 9.205, 23.958], [3.551, 9.149, 20.652], [0.093, 1.193, 20.676], [5.419, 7.742, 22.565], [9.043, 5.173, 20.062], [1.919, -0.035, 22.378], [1.92, 2.49, 22.567], [7.17, -0.001, 24.334], [9.122, -0.226, 20.264], [3.657, 1.874, 16.64], [8.829, 1.164, 18.818], [7.168, 6.623, 22.855], [3.667, 5.25, 24.326], [0.391, 3.429, 17.072], [3.733, 2.458, 18.805], [1.919, 9.207, 23.96], [3.67, 8.057, 24.386], [8.917, -0.041, 22.375], [5.239, -0.155, 20.36], [0.456, 3.968, 19.812], [0.185, 0.754, 17.189], [2.833, 9.143, 15.106], [7.048, 3.715, 20.51], [7.077, 2.315, 19.054], [3.669, -0.001, 24.33], [1.919, 7.74, 22.568], [3.666, 3.89, 20.328], [5.42, 5.216, 22.373], [1.97, 5.198, 20.339], [3.669, 1.374, 22.859], [8.919, 2.485, 22.57], [5.419, 3.959, 23.955], [7.166, 2.809, 24.385], [3.668, 6.626, 22.857], [0.014, 2.295, 18.745], [7.168, 8.057, 24.382], [3.768, 7.832, 19.071], [3.679, 1.202, 20.697], [0.17, 2.806, 24.385], [1.345, 8.437, 13.098], [5.42, 9.208, 23.958], [8.921, 7.736, 22.567], [0.166, 5.247, 24.335], [8.714, 0.341, 16.661], [3.713, 6.455, 20.722], [8.922, 5.209, 22.374], [1.96, -0.12, 20.189], [1.913, 5.214, 22.376], [3.67, 2.809, 24.384], [1.932, 1.568, 18.883], [1.46, 5.234, 17.154], [0.168, 6.62, 22.86], [1.88, 6.499, 18.793], [5.444, 4.988, 20.169], [0.298, 9.21, 20.173], [0.17, 8.056, 24.386], [7.168, 5.25, 24.326], [7.129, 0.818, 20.657], [1.919, 3.958, 23.958], [7.168, 1.372, 22.86], [0.153, 6.245, 20.822], [5.541, 3.615, 18.435], [0.169, 1.371, 22.859], [5.419, 2.491, 22.564], [7.266, 6.302, 20.45], [9.36, 6.226, 18.362], [5.658, 8.707, 19.397], [5.422, -0.035, 22.378], [8.919, 3.957, 23.958], [0.167, -0.003, 24.33], [9.032, 1.498, 15.089], [8.57, 4.197, 16.181], [6.332, 0.903, 12.28], [4.789, 4.858, 16.38], [7.17, 1.583, 17.001], [6.38, 3.54, 15.007], [0.362, 8.311, 17.868], [8.746, 9.231, 18.526], [7.193, 7.476, 18.18], [6.904, 7.546, 14.549], [5.283, 1.028, 18.709], [2.363, 9.265, 18.496], [2.519, 6.898, 16.456], [10.009, 1.535, 13.209], [7.818, 5.411, 13.846], [6.984, 5.996, 16.382], [5.298, 0.316, 16.199], [7.443, 9.32, 16.088], [5.04, 6.199, 18.52], [1.575, 1.952, 15.896], [8.662, 3.621, 18.548]]}, "notes_on_the_results": {"known_limit": "Where our DFT code holds a lanthanide's 4f shell in the core, it uses pslibrary's PAW files with an added f projector. That projector was set by agreement with VASP, so a repeat in VASP isn't wholly independent. "}, "run_times": ["melt and quench of 2 cells with the learned potential PET-MAD, 64 runs (164 atoms): 2,838 to 6,521 s each on 4 vCPUs (AMD EPYC, Intel Xeon).", "r²SCAN relaxation in our DFT code, 127 runs (164 atoms): 148 to 838 s each on 16 vCPUs (AMD EPYC, Intel Xeon).", "HSE06 single point in our DFT code, 4 runs (164 atoms): 502 to 893 s each on 16 vCPUs (AMD EPYC, Intel Xeon)."]}